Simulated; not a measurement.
{"formula": "DyGa3", "space_group": "R-3m", "property": "Bader charges", "method": {"name": "r²SCAN, with Bader's analysis of the density", "program": "our DFT code", "known_error": "In our tests on ten compounds of lanthanides with 4f in the core, our DFT code's charge on the lanthanide was 0.03 to 0.08 e higher than VASP's, and no other element's differed by more."}, "notes": ["Sites are numbered by element in the order of the structure's list, and are given only where an element's atoms differ by 0.05 e or more.", "A Bader charge is not an oxidation state: in a salt it's usually smaller, and in an alloy it also counts how the atoms share the space.", "Our own script averages the atoms' charges, and gives any maximum of the density on a bond between two like atoms of a non-metal or metalloid to those atoms.", "Electrons between the atoms, as in an electride, count as an atom's unless the density has a maximum there.", "The remaining notes are on the crystal's structure and ground state.", "Dy is calculated as trivalent, with its 4f electrons held in the core, so their moment and levels are left out. Its PAW file is pslibrary's, regenerated with an added f projector that was set by agreement with VASP."], "caution": "The crystal's structure or ground state is in some doubt; see the notes after the results.", "structure": {"cell": {"a": 6.181, "c": 27.403}, "sites": [["Dy", "6c", 0, 0, 0.1316], ["Dy", "6c", 0, 0, 0.2879], ["Ga", "18h", 0.1412, 0.8588, 0.4567], ["Ga", "18h", 0.1611, 0.8389, 0.0416]], "relaxed_in": "r²SCAN", "starting_structure": "a calculated one from the Materials Project"}, "values": {"mean_charges_e": {"Dy": 1.41, "Ga": -0.47}, "charges_of_unlike_sites_e": {"Ga1": -0.51, "Ga2": -0.43}, "mean_basin_volumes_Å3": {"Dy": 16.8, "Ga": 19.6}}, "ground_state": {"method": "r²SCAN", "program": "our DFT code", "energy_above_hull_meV_per_atom": 10, "magnetic_order_without_4f_moments": "none"}, "notes_on_the_results": {"notes": ["The remaining notes are on the crystal's structure and ground state.", "The crystal lies 10 meV per atom above another structure of this formula, one from the Materials Project in space group P6_3/mmc."]}, "run_times": {"this_property": ["Our DFT code, r²SCAN single point with Bader charges (16 atoms, 320 k-points): 13 s on 16 vCPUs (AMD EPYC)."]}}